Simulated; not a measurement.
{"material": "amorphous SiO₂/largely crystalline HfO₂ with an oxide layer of 50% Mo and 50% Tm", "family": "dipole layers between amorphous silica and largely crystalline hafnia", "design": {"dopant": "Mo", "codopant": "Tm", "share": 50}, "added_cations_1e14_per_cm2": {"Mo": 3.63, "Tm": 3.63}, "method": "Learned potentials made this structure. NEP89 quenched the two films, and PET-MAD relaxed them, and then, with every mass set to 25 u, melted the middle of the stack at 5000 K, held it at 3200 K for 4.5 ps, cooled it to 1400 K in 9 ps and then to 100 K, and relaxed it. r²SCAN in our DFT code at 500 eV (PAW, Γ point, dipole correction) then relaxed it for up to 12 steps, towards 0.12 eV/Å. Atoms tagged 0 stayed where the potentials put them, and those tagged 2 moved as one body. The undoped stacks' and crystalline oxides' values were calculated beforehand in our DFT code, with the same PAW files. A threshold shift is the vacuum step of a blank, which is the same stack with a layer of HfO₂, less this stack's. The learned potential is poor for open 4f shells, so it melted Lu in place of Tm, and only the DFT relaxation tells the two apart. There Tm is trivalent, with its 4f electrons held in the core, so their levels are left out of the gap.", "check_against_measurements": "This method missed its check: for six elements, differences between mean shifts were 0.32 V off, where 0.25 was allowed and predicting no change gives 0.44. That supports a large change's direction, and not its size. The other quantities are unchecked. No measured shift was compared for Mo. No measured shift was compared for Tm.", "limits": "There is no silicon channel, gate metal or fixed charge, and the layer was put at the interface by hand. The potentials have no explicit long-range electrostatics. PET-MAD's energies favour large dipoles more than r²SCAN's do, so it probably exaggerates differences between layers. The slab's free faces can set its gap. The melt's height is fixed by an assumed volume for each oxide, which the added thickness mostly repeats.", "note": "This is one small glass. Its step scatters from glass to glass by 0.6 to 1.2 V, depending on the layer, so only the mean of many is a prediction. A state's shares are as our DFT code divides it among the atoms, and another division would give other shares.", "caution": "Some of these results are doubtful; see the notes after them.", "zero_of_the_shifts": "The blank only adds HfO₂ to HfO₂, which should shift nothing, yet its vacuum step lies 0.26 ± 0.05 V from that of the stack with no layer, for an unknown cause. So the zero of these shifts is unsure by about that much, and those from the blank were mostly more negative than the measured ones. This layer's mean shift is negative from the blank and positive from the stack with no layer, so the calculation doesn't show which way it moves a threshold.", "threshold_shift_of_all_cells_V": {"mean": -0.023, "standard_error": 0.073, "cells": 126, "mean_from_the_stack_with_no_layer": 0.239}, "r2SCAN": {"vacuum_step_hafnia_less_silica_eV": -1.362, "slab_gap_eV": 2.669, "highest_filled_state_shares": {"O": 0.94, "Si": 0.0, "Hf": 0.04, "Mo": 0.0, "Tm": 0.01}, "lowest_empty_state_shares": {"O": 0.36, "Si": 0.01, "Hf": 0.02, "Mo": 0.6, "Tm": 0.02}, "threshold_shift_V": 0.011, "largest_force_left_eV_per_angstrom": 0.099, "dopants": {"Mo": {"effective_coordination_number": 4.01, "oxygen_bond_angstrom": 1.789, "share_of_its_oxygens_on_Si": 0.06, "share_of_its_oxygens_on_Hf": 0.41}, "Tm": {"effective_coordination_number": 5.32, "oxygen_bond_angstrom": 2.19, "share_of_its_oxygens_on_Si": 0.2, "share_of_its_oxygens_on_Hf": 0.65}}, "Si_O_Si_bridges": 45, "oxygens_on_one_Si": 6, "O_O_bonds": 0}, "structure_from_the_learned_potentials": {"cell_angstrom": [10.5, 10.5, 30.0], "elements": "O O O O Si O O Si O Si O Si O O O O O Si Si O O Si Si Si O Si O O O Si O O O Si Si O O O Si O Si O O Si O Si O O Si O O O O O Si O O O O O O Si O Si Si O O O Si O O Si O O Hf O O O O O Hf O Hf Hf O O O Hf Hf O Hf Hf O O Hf Hf O O O O O O O O O Hf O O Hf Hf O O O O O O O Hf O O O Hf Hf Hf O Hf Hf O O O Hf O O O Hf O O O Hf O Hf O Hf O O Mo O O O O O Tm Tm Tm Tm Mo O O O O O O Mo O O O O O Mo O", "tags": "11101010110011101010101001111111010100000111000000000001100111001111000111221212221211212222211111112212122121221211212111211122221221122111212211111111111111111111111111", "positions_angstrom": [[2.688, 5.639, 11.554], [7.733, 8.28, 9.725], [9.748, 2.178, 12.095], [5.884, 2.443, 5.571], [0.7, 1.672, 11.593], [0.564, 1.267, 5.486], [5.694, 8.837, 19.074], [8.22, 1.629, 8.371], [8.849, 6.002, 9.4], [3.89, 5.179, 10.518], [4.979, 0.571, 7.337], [3.121, 4.092, 7.754], [6.485, 8.888, 11.97], [0.501, 9.225, 9.794], [1.065, 7.864, 11.961], [8.508, 2.124, 5.332], [9.177, 9.163, 11.74], [9.2, 8.319, 5.949], [1.524, 8.209, 9.062], [8.0, 7.351, 5.343], [5.619, 1.136, 9.81], [5.835, 0.018, 8.59], [7.826, 8.303, 11.363], [1.862, 1.843, 8.849], [3.276, 1.653, 5.703], [4.401, 7.776, 9.145], [8.358, 1.962, 9.923], [3.211, 4.913, 9.104], [7.92, 4.495, 16.729], [1.258, 6.405, 11.21], [8.212, 4.204, 11.258], [1.209, 6.714, 9.612], [7.012, 6.582, 7.62], [8.925, 5.612, 10.986], [3.934, 6.487, 6.241], [3.033, 8.515, 9.622], [9.583, 1.3, 7.568], [5.411, 6.386, 5.547], [4.66, 1.943, 6.521], [0.157, 7.94, 5.299], [6.974, 6.236, 6.018], [0.879, 0.087, 11.999], [2.548, 6.061, 15.626], [8.353, 2.607, 11.402], [1.915, 0.639, 7.757], [9.534, 1.0, 5.965], [1.792, 3.168, 7.886], [2.84, 7.321, 5.382], [8.152, 7.243, 8.58], [7.395, 0.229, 8.183], [2.162, 9.77, 5.496], [4.149, 7.168, 7.683], [7.429, 4.682, 5.7], [3.195, 5.057, 6.466], [1.643, 8.293, 5.879], [7.082, 2.126, 12.286], [4.788, 6.551, 10.21], [9.048, 9.944, 5.698], [7.467, 2.858, 7.613], [9.348, 3.417, 19.071], [4.584, 3.715, 10.97], [6.639, 1.865, 13.842], [4.41, 3.12, 7.61], [1.981, 0.748, 6.112], [4.515, 2.026, 10.614], [0.694, 1.788, 9.956], [5.425, 9.024, 9.001], [3.199, 1.855, 9.723], [7.337, 3.072, 6.005], [9.196, 7.953, 7.552], [1.437, 8.235, 7.476], [0.259, 9.207, 11.415], [3.954, 0.718, 20.908], [0.255, 0.596, 20.41], [2.248, 0.532, 24.273], [0.496, 6.931, 24.697], [10.336, 6.11, 17.693], [2.252, 9.779, 22.688], [8.013, 2.073, 14.715], [5.749, 9.786, 22.685], [9.247, 0.534, 24.271], [5.749, 7.259, 22.886], [2.246, 10.13, 20.551], [5.748, 0.536, 24.269], [9.292, 8.399, 19.096], [0.538, 8.596, 21.039], [5.748, 2.009, 22.879], [9.23, 9.78, 20.618], [7.499, 8.373, 23.169], [7.499, 4.491, 24.642], [5.748, 5.786, 24.274], [0.5, 3.119, 23.171], [4.0, 4.49, 24.645], [0.412, 5.917, 20.557], [3.378, 2.456, 13.546], [2.277, 4.884, 20.593], [7.483, 3.467, 21.05], [5.864, 3.654, 18.919], [2.202, 8.723, 19.073], [5.663, 6.312, 18.992], [0.498, 4.489, 24.642], [9.249, 7.254, 22.876], [1.865, 2.558, 12.267], [7.502, 6.933, 24.696], [7.455, 8.573, 21.027], [7.499, 3.123, 23.168], [2.248, 7.252, 22.883], [2.021, 0.098, 16.736], [3.997, 8.371, 23.173], [9.273, 4.606, 20.637], [7.499, 9.741, 24.644], [0.497, 9.738, 24.639], [2.365, 6.18, 18.838], [2.248, 2.002, 22.881], [0.532, 3.342, 21.048], [3.964, 8.692, 20.997], [3.996, 6.932, 24.701], [7.276, 7.579, 19.164], [9.25, 2.005, 22.881], [9.325, 6.214, 14.99], [2.084, 3.62, 19.079], [5.804, 4.865, 20.485], [3.998, 3.122, 23.17], [0.644, 7.417, 19.235], [7.772, 5.915, 20.249], [3.988, 7.486, 19.319], [2.248, 5.782, 24.274], [5.748, 4.537, 22.687], [3.998, 1.682, 24.697], [4.0, 9.74, 24.646], [4.002, 2.239, 19.265], [7.497, 1.683, 24.694], [9.246, 9.782, 22.686], [7.048, 1.881, 17.006], [5.702, 10.184, 20.57], [9.249, 4.532, 22.685], [0.498, 1.68, 24.7], [3.997, 5.992, 20.799], [0.524, 2.196, 19.151], [2.311, 1.099, 19.097], [9.248, 5.785, 24.268], [8.026, 9.949, 16.086], [0.499, 8.368, 23.168], [2.251, 4.531, 22.689], [2.772, 0.786, 14.332], [8.853, 5.994, 16.597], [9.368, 1.089, 17.921], [5.591, 1.071, 19.083], [4.351, 1.28, 12.056], [4.26, 8.094, 14.255], [4.09, 7.79, 17.156], [7.489, 2.191, 19.148], [2.228, 4.318, 17.014], [4.948, 9.731, 12.987], [5.829, 3.657, 16.516], [1.511, 1.337, 15.729], [2.33, 3.139, 15.114], [10.475, 5.47, 11.503], [6.074, 0.399, 14.123], [7.731, 7.273, 17.163], [3.94, 3.114, 17.317], [8.143, 6.764, 11.813], [4.069, 6.954, 15.62], [4.031, 3.472, 20.922], [5.281, 5.661, 15.713], [7.676, 0.549, 20.493], [0.933, 2.562, 17.084], [5.408, 2.894, 14.338], [8.511, 1.033, 16.271], [10.328, 0.936, 15.276]]}, "structure_after_r2SCAN": {"cell_angstrom": [10.5, 10.5, 30.0], "elements": "O O O O Si O O Si O Si O Si O O O O O Si Si O O Si Si Si O Si O O O Si O O O Si Si O O O Si O Si O O Si O Si O O Si O O O O O Si O O O O O O Si O Si Si O O O Si O O Si O O Hf O O O O O Hf O Hf Hf O O O Hf Hf O Hf Hf O O Hf Hf O O O O O O O O O Hf O O Hf Hf O O O O O O O Hf O O O Hf Hf Hf O Hf Hf O O O Hf O O O Hf O O O Hf O Hf O Hf O O Mo O O O O O Tm Tm Tm Tm Mo O O O O O O Mo O O O O O Mo O", "tags": "11101010110011101010101001111111010100000111000000000001100111001111000111221212221211212222211111112212122121221211212111211122221221122111212211111111111111111111111111", "positions_angstrom": [[2.701, 5.667, 11.552], [7.743, 8.289, 9.718], [9.784, 2.208, 12.093], [5.884, 2.443, 5.571], [0.737, 1.697, 11.602], [0.564, 1.267, 5.486], [5.878, 8.972, 19.044], [8.22, 1.629, 8.371], [8.864, 6.014, 9.398], [3.891, 5.201, 10.508], [4.979, 0.571, 7.337], [3.121, 4.092, 7.754], [6.518, 8.93, 11.95], [0.521, 9.251, 9.793], [1.092, 7.895, 11.955], [8.508, 2.124, 5.332], [9.204, 9.184, 11.73], [9.2, 8.319, 5.949], [1.532, 8.227, 9.06], [8.0, 7.351, 5.343], [5.626, 1.143, 9.802], [5.835, 0.018, 8.59], [7.856, 8.327, 11.354], [1.862, 1.843, 8.849], [3.276, 1.653, 5.703], [4.405, 7.784, 9.138], [8.381, 1.973, 9.916], [3.208, 4.914, 9.103], [8.117, 4.662, 16.59], [1.271, 6.433, 11.212], [8.241, 4.222, 11.247], [1.222, 6.734, 9.614], [7.012, 6.582, 7.62], [8.943, 5.633, 10.985], [3.934, 6.487, 6.241], [3.044, 8.532, 9.615], [9.583, 1.3, 7.568], [5.411, 6.386, 5.547], [4.66, 1.943, 6.521], [0.157, 7.94, 5.299], [6.974, 6.236, 6.018], [0.916, 0.11, 12.007], [2.654, 6.232, 15.639], [8.395, 2.627, 11.388], [1.915, 0.639, 7.757], [9.534, 1.0, 5.965], [1.792, 3.168, 7.886], [2.84, 7.321, 5.382], [8.152, 7.243, 8.58], [7.395, 0.229, 8.183], [2.162, 9.77, 5.496], [4.149, 7.168, 7.683], [7.429, 4.682, 5.7], [3.195, 5.057, 6.466], [1.643, 8.293, 5.879], [7.122, 2.145, 12.26], [4.797, 6.561, 10.196], [9.048, 9.944, 5.698], [7.467, 2.858, 7.613], [9.541, 3.576, 19.022], [4.585, 3.738, 10.97], [6.726, 1.918, 13.831], [4.41, 3.12, 7.61], [1.981, 0.748, 6.112], [4.527, 2.049, 10.591], [0.71, 1.794, 9.964], [5.434, 9.023, 8.992], [3.208, 1.859, 9.714], [7.337, 3.072, 6.005], [9.196, 7.953, 7.552], [1.437, 8.235, 7.476], [0.285, 9.238, 11.414], [4.125, 0.854, 20.868], [0.429, 0.728, 20.368], [2.429, 0.676, 24.23], [0.677, 7.074, 24.654], [10.523, 6.279, 17.595], [2.433, 9.922, 22.646], [8.116, 2.161, 14.661], [5.93, 9.93, 22.642], [9.428, 0.677, 24.228], [5.93, 7.403, 22.843], [2.421, 10.259, 20.507], [5.929, 0.68, 24.227], [9.471, 8.531, 19.047], [0.716, 8.728, 20.993], [5.929, 2.153, 22.837], [9.413, 9.902, 20.576], [7.681, 8.516, 23.126], [7.68, 4.634, 24.599], [5.929, 5.929, 24.231], [0.681, 3.262, 23.128], [4.181, 4.633, 24.603], [0.583, 6.051, 20.485], [3.467, 2.61, 13.498], [2.456, 5.024, 20.551], [7.665, 3.598, 21.002], [6.055, 3.799, 18.854], [2.376, 8.852, 19.033], [5.844, 6.449, 18.962], [0.68, 4.632, 24.6], [9.43, 7.398, 22.834], [1.906, 2.592, 12.255], [7.683, 7.076, 24.653], [7.648, 8.697, 20.99], [7.68, 3.266, 23.126], [2.43, 7.395, 22.84], [2.153, 0.229, 16.707], [4.178, 8.514, 23.13], [9.452, 4.744, 20.596], [7.68, 9.884, 24.601], [0.678, 9.882, 24.597], [2.549, 6.303, 18.786], [2.43, 2.145, 22.839], [0.706, 3.476, 21.009], [4.142, 8.832, 20.958], [4.178, 7.075, 24.658], [7.454, 7.712, 19.13], [9.431, 2.148, 22.839], [9.462, 6.492, 14.906], [2.265, 3.746, 19.053], [5.99, 4.99, 20.433], [4.179, 3.266, 23.128], [0.816, 7.548, 19.163], [7.956, 6.047, 20.206], [4.17, 7.621, 19.28], [2.429, 5.926, 24.232], [5.929, 4.681, 22.644], [4.179, 1.825, 24.654], [4.181, 9.883, 24.603], [4.179, 2.373, 19.218], [7.679, 1.827, 24.652], [9.427, 9.926, 22.643], [7.215, 2.016, 16.974], [5.878, 10.324, 20.528], [9.431, 4.675, 22.642], [0.68, 1.823, 24.658], [4.171, 6.127, 20.757], [0.702, 2.326, 19.121], [2.487, 1.23, 19.058], [9.429, 5.928, 24.226], [8.187, 10.082, 16.045], [0.681, 8.511, 23.125], [2.432, 4.674, 22.647], [2.912, 0.936, 14.317], [9.025, 6.181, 16.506], [9.532, 1.225, 17.882], [5.773, 1.213, 19.058], [4.389, 1.339, 12.045], [4.345, 8.172, 14.213], [4.278, 7.941, 17.126], [7.684, 2.315, 19.102], [2.387, 4.46, 16.991], [4.991, 9.832, 12.96], [6.012, 3.791, 16.472], [1.657, 1.472, 15.701], [2.46, 3.297, 15.064], [10.489, 5.501, 11.506], [6.164, 0.454, 14.117], [7.901, 7.425, 17.134], [4.108, 3.254, 17.279], [8.153, 6.784, 11.805], [4.198, 7.076, 15.609], [4.22, 3.61, 20.876], [5.399, 5.77, 15.666], [7.864, 0.669, 20.447], [1.104, 2.698, 17.057], [5.514, 2.964, 14.314], [8.675, 1.164, 16.227], [10.472, 1.092, 15.231]]}, "notes_on_the_results": {"known_limit": "Where our DFT code holds a lanthanide's 4f shell in the core, it uses pslibrary's PAW files with an added f projector. That projector was set by agreement with VASP, so a repeat in VASP isn't wholly independent. "}, "run_times": ["melt and quench of 2 cells with the learned potential PET-MAD, 64 runs (170 atoms): 2,460 to 6,256 s each on 4 vCPUs (AMD EPYC, Intel Xeon).", "r²SCAN relaxation in our DFT code, 127 runs (170 atoms): 142 to 1,276 s each on 16 vCPUs (AMD EPYC, Intel Xeon).", "HSE06 single point in our DFT code, 4 runs (170 atoms): 620 to 1,234 s each on 16 vCPUs (AMD EPYC, Intel Xeon)."]}